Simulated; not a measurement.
{"formula": "MnPdPt2", "space_group": "P4/mmm", "property": "electric field gradients and quadrupole couplings", "method": {"name": "r²SCAN", "program": "our DFT code", "known_error": "These runs use our DFT code's usual PAW data, as the ground state did."}, "notes": ["The gradients are for atoms at rest. Vzz is the tensor's principal value of largest size. A coupling is the size of eQVzz/h, for the isotope's tabulated quadrupole moment Q (Stone, IAEA, INDC(NDS)-0833, 2021).", "Spin–orbit coupling is left out, which can move the gradients at and beside Pt. In our tests it moved some heavy elements' by next to nothing, and Bi's in Bi₂Se₃ by over half.", "We haven't compared a gradient at Pt with measurement, so the known error doesn't cover it.", "The gradients are those of the magnetic state, whose order, uneven filling of the orbitals or slight distortion can give a site a gradient or an asymmetry that the structure's symmetry forbids. Where it makes a site's atoms differ, the largest is given. An NQR line leaves out the hyperfine field of that order, which would split it.", "The remaining notes are on the crystal's structure and ground state.", "r²SCAN can give a metal moments that are too large, or that the real one lacks, and can choose the wrong order."], "caution": "Some of these results are doubtful; see the notes after them.", "values": {"sites": {"Mn": {"Vzz_1e21_V_per_m2": -0.65, "asymmetry": 0.0, "isotope": "55Mn", "quadrupole_coupling_size_MHz": 5.19, "highest_NQR_line_MHz": 1.56}, "Pd": {"Vzz_1e21_V_per_m2": -1.25, "asymmetry": 0.0, "isotope": "105Pd", "quadrupole_coupling_size_MHz": 20.0, "highest_NQR_line_MHz": 6.0}, "Pt": {"Vzz_1e21_V_per_m2": -2.76, "asymmetry": 0.4, "Vzz_axis": "at right angles to c"}}}, "structure": {"cell": {"a": 3.899, "c": 3.918}, "sites": [["Mn", "1a", 0, 0, 0], ["Pd", "1c", 0.5, 0.5, 0], ["Pt", "2e", 0, 0.5, 0.5]], "relaxed_in": "r²SCAN", "starting_structure": "a calculated one from the Alexandria database"}, "ground_state": {"method": "r²SCAN", "program": "our DFT code", "energy_above_hull_meV_per_atom": 0, "magnetic_order": "ferromagnetic"}, "notes_on_the_results": {"notes": ["By Löwdin's projections in our DFT code, Pt's d orbitals hold 9.05 electrons, and dxy + dx²−y² − (dxz + dyz)/2 − dz² is +0.08, with z along the axis of Vzz. These counts move charge from anions to cations, so they compare only between sites with like neighbours, and to about 0.03 electron. A positive imbalance makes Vzz more positive, but uneven p orbitals, which aren't counted, often outweigh it.", "The gradient at Pd and Pt is what is left of large parts that cancel. In our repeats of gradients over 0.3 × 10²¹ V/m² that passed our other checks, our DFT code's and VASP's sizes differed by over a quarter at 3 of 36 sites of Pd.", "At Mn and Pd, a coarser mesh of k-points may change the gradient by up to a quarter, or by 0.04 × 10²¹ V/m² where it is small."]}, "run_times": {"this_property": ["Our DFT code, r²SCAN single point with electric field gradients (4 atoms, 16,000 k-points, spin-polarised): 1.9 min on 16 vCPUs (Intel Xeon).", "Our DFT code, r²SCAN single point with electric field gradients on a coarser k-mesh as a check (4 atoms, 6,300 k-points, spin-polarised): 73 s on 4 vCPUs (Intel Xeon).", "Our DFT code, r²SCAN single point (4 atoms, 3,456 k-points, spin-polarised): 87 s on 4 vCPUs (AMD EPYC).", "Together these used 42 vCPU-minutes."]}}